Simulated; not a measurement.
{"formula": "Sr4Al6O12(SO4)", "space_group": "I-43m", "property": "refractive index and optical absorption", "method": {"name": "r²SCAN by independent particles, moved to HSE06's gap, without excitons, local fields, phonons or spin–orbit coupling", "program": "dft", "known_error": "In our tests on 54 crystals with direct gaps over 1.2 eV, it missed the refractive index measured below the gap by 3% on average, while Abbe numbers were about a quarter too high, and absorption near the edge was often only half the measured."}, "notes": ["The remaining notes are on the crystal's structure and ground state.", "The gap in r²SCAN is typically 20 to 30% too narrow, by our tests."], "caution": "The crystal's structure or ground state is in some doubt; see the notes after the results.", "structure": {"cell": {"a": 9.494}, "sites": [["Sr", "8c", 0.2374, 0.2374, 0.2374], ["Al", "12d", 0.25, 0.5, 0], ["S", "2a", 0, 0, 0], ["O", "8c", 0.0899, 0.0899, 0.0899], ["O", "24g", 0.1588, 0.1588, 0.4902]], "relaxed_in": "r²SCAN", "starting_structure": "a calculated one from the Open Quantum Materials Database"}, "values": {"refractive_index_at_long_wavelengths": 1.55, "electronic_permittivity": 2.41, "refractive_index_at_589_nm": 1.56, "abbe_number": 65, "onset_of_direct_absorption_at_1_per_μm_eV": 6.63, "onset_above_band_gap_eV": 0.92, "onset_of_direct_absorption_at_10_per_μm_eV": 7.82, "direct_absorption_at_589_nm_per_μm": 0, "efficiency_of_an_ideal_solar_cell_0.5_μm_thick_by_direct_absorption_percent": 0.0}, "ground_state": {"method": "r²SCAN", "program": "dft", "energy_above_hull_meV_per_atom": 9, "magnetic_order": "none"}, "notes_on_the_results": {"notes": ["Every transition is moved up by 1.09 eV, which makes the least direct gap 5.71 eV, as in HSE06. That is also its band gap.", "The transition across r²SCAN's least direct gap, at Γ, is forbidden or nearly so: its Kane energy 2|p|²/m is under 0.01 eV. The first transition at that point whose mean Kane energy is 1 eV or more lies 0.88 eV higher.", "Direct absorption that is under 1 per μm, but can still matter in a thick piece, begins at the least direct gap of 5.71 eV.", "Up to 13 eV, the mean ε₂, smoothed, has peaks of 1.9 at 9.2 eV and 4.7 at 10.6 eV.", "The onsets share the error of HSE06's gap. In our tests on crystals other than halides to which it gave 4 to 6 eV, HSE06 missed 14 measured band gaps by 0.4 eV on average, nearly always too narrow, and 28 edges of absorption by as much, either way.", "The remaining notes are on the crystal's structure and ground state.", "The crystal lies 9 meV per atom above another structure of this formula, in space group Aem2."]}, "run_times": {"this_property": ["HSE06 single point with band energies (27 atoms, 3×3×3 k-mesh, bands at 3 k-points): 50 s on 16 vCPUs (AMD EPYC).", "r²SCAN single point with independent-particle optics, 2 runs (27 atoms, 4×4×4 k-mesh): 54 s (1 k-point for the optics, 74 empty bands) and 5.1 min (108 empty bands) on 4 vCPUs (AMD EPYC).", "Together these used 37 vCPU-minutes."]}}